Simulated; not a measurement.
{"formula": "Ho3Al5O12", "space_group": "Ia-3d", "property": "infrared spectrum", "method": {"name": "r²SCAN, from the harmonic vibrations at Γ and the Born charges", "program": "our DFT code", "known_error": "In our tests of r²SCAN on 200 measured infrared and Raman lines of 41 crystals, half of the frequencies were within 1.6% and nine in ten within 7%, soft ones worst, but no intensity was compared with a measurement; none of those tests used our PAW files with 4f in the core."}, "notes": ["By symmetry, the optical modes are 3A1g + 8Eg + 14T2g, seen in Raman spectra alone; 17T1u, seen in infrared spectra alone; and 5A1u + 5A2g + 5A2u + 10Eu + 14T1g + 16T2u, seen in neither.", "Only a few kinds of bond are examined in naming a mode's motion, so it may also stretch others.", "The lines are at their harmonic, transverse frequencies. Stability away from Γ wasn't calculated. Intensities are areas, averaged over directions and for a mole of the formula as it's written. A relative one has the largest as 100, and is null where symmetry forbids the line. Only the main shares of the kinetic energy are given.", "The remaining notes are on the crystal's structure and ground state.", "Ho is calculated as trivalent, with its 4f electrons held in the core, so their moment and levels are left out. Its PAW file is pslibrary's, regenerated with an added f projector that was set by agreement with VASP.", "The gap in r²SCAN is usually too narrow, but the 4f levels that are left out, above all Pr's and Tb's, can really lie inside a wide gap, and make the real one narrower still."], "caution": "Some of these results are doubtful; see the notes after them.", "structure": {"cell": {"a": 11.963}, "sites": [["Ho", "24c", 0.125, 0, 0.25], ["Al", "16a", 0, 0, 0], ["Al", "24d", 0.375, 0, 0.25], ["O", "96h", 0.0304, 0.0513, 0.6491]], "relaxed_in": "r²SCAN", "starting_structure": "a calculated one from the Materials Project"}, "values": {"infrared_active_lines": 17, "strongest_line_cm-1": 703, "its_intensity_km_per_mol": 2590, "total_intensity_km_per_mol": 14778, "highest_polar_longitudinal_frequency_cm-1": 860, "lines": [{"frequency_cm-1": 92, "symmetry": "T1u", "relative_intensity": 0, "raman_active": false, "kinetic_energy": "Ho 91%"}, {"frequency_cm-1": 100, "symmetry": "T2u", "relative_intensity": null, "raman_active": false, "kinetic_energy": "Ho 95%"}, {"frequency_cm-1": 105, "symmetry": "T1g", "relative_intensity": null, "raman_active": false, "kinetic_energy": "Ho 97%"}, {"frequency_cm-1": 106, "symmetry": "T2g", "relative_intensity": null, "raman_active": true, "kinetic_energy": "Ho 97%"}, {"frequency_cm-1": 110, "symmetry": "T1g", "relative_intensity": null, "raman_active": false, "kinetic_energy": "Ho 96%"}, {"frequency_cm-1": 126, "symmetry": "T1u", "relative_intensity": 9, "raman_active": false, "kinetic_energy": "Ho 87%"}, {"frequency_cm-1": 129, "symmetry": "Eg", "relative_intensity": null, "raman_active": true, "kinetic_energy": "Ho 84%"}, {"frequency_cm-1": 137, "symmetry": "A2g", "relative_intensity": null, "raman_active": false, "kinetic_energy": "Ho 89%"}, {"frequency_cm-1": 138, "symmetry": "A2u", "relative_intensity": null, "raman_active": false, "kinetic_energy": "Ho 78%, O 16%"}, {"frequency_cm-1": 144, "symmetry": "T2u", "relative_intensity": null, "raman_active": false, "kinetic_energy": "Ho 92%"}, {"frequency_cm-1": 163, "symmetry": "T2g", "relative_intensity": null, "raman_active": true, "kinetic_energy": "Ho 95%"}, {"frequency_cm-1": 165, "symmetry": "T1u", "relative_intensity": 14, "raman_active": false, "kinetic_energy": "Al 42%, O 36%, Ho 22%"}, {"frequency_cm-1": 170, "symmetry": "Eu", "relative_intensity": null, "raman_active": false, "kinetic_energy": "Ho 92%"}, {"frequency_cm-1": 177, "symmetry": "T1g", "relative_intensity": null, "raman_active": false, "kinetic_energy": "Ho 89%"}, {"frequency_cm-1": 206, "symmetry": "T1u", "relative_intensity": 9, "raman_active": false, "kinetic_energy": "O 43%, Al 43%"}, {"frequency_cm-1": 219, "symmetry": "T2u", "relative_intensity": null, "raman_active": false, "kinetic_energy": "Al 54%, O 42%"}, {"frequency_cm-1": 239, "symmetry": "T2g", "relative_intensity": null, "raman_active": true, "kinetic_energy": "O 60%, Al 37%"}, {"frequency_cm-1": 242, "symmetry": "A2u", "relative_intensity": null, "raman_active": false, "kinetic_energy": "O 76%, Ho 18%"}, {"frequency_cm-1": 244, "symmetry": "T1g", "relative_intensity": null, "raman_active": false, "kinetic_energy": "O 54%, Al 37%"}, {"frequency_cm-1": 251, "symmetry": "Eu", "relative_intensity": null, "raman_active": false, "kinetic_energy": "Al 50%, O 46%"}, {"frequency_cm-1": 261, "symmetry": "T2g", "relative_intensity": null, "raman_active": true, "kinetic_energy": "O 69%, Al 29%"}, {"frequency_cm-1": 278, "symmetry": "T1u", "relative_intensity": 23, "raman_active": false, "kinetic_energy": "O 68%, Al 20%"}, {"frequency_cm-1": 279, "symmetry": "T2u", "relative_intensity": null, "raman_active": false, "kinetic_energy": "Al 65%, O 34%"}, {"frequency_cm-1": 281, "symmetry": "T1g", "relative_intensity": null, "raman_active": false, "kinetic_energy": "O 60%, Al 39%"}, {"frequency_cm-1": 292, "symmetry": "T2g", "relative_intensity": null, "raman_active": true, "kinetic_energy": "O 81%, Al 18%"}, {"frequency_cm-1": 306, "symmetry": "T1g", "relative_intensity": null, "raman_active": false, "kinetic_energy": "O 89%"}, {"frequency_cm-1": 309, "symmetry": "T2u", "relative_intensity": null, "raman_active": false, "kinetic_energy": "O 72%, Al 26%"}, {"frequency_cm-1": 316, "symmetry": "Eg", "relative_intensity": null, "raman_active": true, "kinetic_energy": "O 100%"}, {"frequency_cm-1": 321, "symmetry": "T1u", "relative_intensity": 30, "raman_active": false, "kinetic_energy": "O 49%, Al 46%"}, {"frequency_cm-1": 322, "symmetry": "A1u", "relative_intensity": null, "raman_active": false, "kinetic_energy": "O 54%, Al 46%"}, {"frequency_cm-1": 324, "symmetry": "A2g", "relative_intensity": null, "raman_active": false, "kinetic_energy": "O 88%"}, {"frequency_cm-1": 326, "symmetry": "Eg", "relative_intensity": null, "raman_active": true, "kinetic_energy": "O 73%, Al 16%"}, {"frequency_cm-1": 332, "symmetry": "T2u", "relative_intensity": null, "raman_active": false, "kinetic_energy": "O 56%, Al 43%"}, {"frequency_cm-1": 338, "symmetry": "Eu", "relative_intensity": null, "raman_active": false, "kinetic_energy": "Al 58%, O 41%"}, {"frequency_cm-1": 357, "symmetry": "T2u", "relative_intensity": null, "raman_active": false, "kinetic_energy": "O 64%, Al 35%"}, {"frequency_cm-1": 368, "symmetry": "T1g", "relative_intensity": null, "raman_active": false, "kinetic_energy": "O 86%"}, {"frequency_cm-1": 370, "symmetry": "Eu", "relative_intensity": null, "raman_active": false, "kinetic_energy": "O 89%"}, {"frequency_cm-1": 370, "symmetry": "T1u", "relative_intensity": 34, "raman_active": false, "kinetic_energy": "O 67%, Al 30%"}, {"frequency_cm-1": 373, "symmetry": "T2g", "relative_intensity": null, "raman_active": true, "kinetic_energy": "O 54%, Al 46%"}, {"frequency_cm-1": 376, "symmetry": "A1g", "relative_intensity": null, "raman_active": true, "kinetic_energy": "O 100%"}, {"frequency_cm-1": 377, "symmetry": "T2u", "relative_intensity": null, "raman_active": false, "kinetic_energy": "O 76%, Al 22%"}, {"frequency_cm-1": 383, "symmetry": "T1g", "relative_intensity": null, "raman_active": false, "kinetic_energy": "O 95%"}, {"frequency_cm-1": 383, "symmetry": "A2u", "relative_intensity": null, "raman_active": false, "kinetic_energy": "O 90%"}, {"frequency_cm-1": 387, "symmetry": "T1u", "relative_intensity": 24, "raman_active": false, "kinetic_energy": "O 71%, Al 28%"}, {"frequency_cm-1": 395, "symmetry": "Eg", "relative_intensity": null, "raman_active": true, "kinetic_energy": "O 91%"}, {"frequency_cm-1": 396, "symmetry": "T1u", "relative_intensity": 15, "raman_active": false, "kinetic_energy": "O 67%, Al 33%"}, {"frequency_cm-1": 405, "symmetry": "A1u", "relative_intensity": null, "raman_active": false, "kinetic_energy": "Al 56%, O 44%"}, {"frequency_cm-1": 413, "symmetry": "T2g", "relative_intensity": null, "raman_active": true, "kinetic_energy": "O 94%"}, {"frequency_cm-1": 414, "symmetry": "T1g", "relative_intensity": null, "raman_active": false, "kinetic_energy": "O 81%, Al 19%"}, {"frequency_cm-1": 421, "symmetry": "A2g", "relative_intensity": null, "raman_active": false, "kinetic_energy": "O 68%, Al 28%"}, {"frequency_cm-1": 435, "symmetry": "T1u", "relative_intensity": 92, "raman_active": false, "kinetic_energy": "O 62%, Al 37%", "motion": "stretches Al–O"}, {"frequency_cm-1": 439, "symmetry": "T2u", "relative_intensity": null, "raman_active": false, "kinetic_energy": "O 55%, Al 45%", "motion": "stretches Al–O"}, {"frequency_cm-1": 439, "symmetry": "Eu", "relative_intensity": null, "raman_active": false, "kinetic_energy": "O 56%, Al 44%", "motion": "stretches Al–O"}, {"frequency_cm-1": 440, "symmetry": "T2g", "relative_intensity": null, "raman_active": true, "kinetic_energy": "O 71%, Al 29%"}, {"frequency_cm-1": 447, "symmetry": "Eu", "relative_intensity": null, "raman_active": false, "kinetic_energy": "O 60%, Al 40%"}, {"frequency_cm-1": 449, "symmetry": "A1u", "relative_intensity": null, "raman_active": false, "kinetic_energy": "O 70%, Al 30%"}, {"frequency_cm-1": 451, "symmetry": "T1g", "relative_intensity": null, "raman_active": false, "kinetic_energy": "O 92%"}, {"frequency_cm-1": 453, "symmetry": "T1u", "relative_intensity": 89, "raman_active": false, "kinetic_energy": "Al 73%, O 26%", "motion": "stretches Al–O"}, {"frequency_cm-1": 470, "symmetry": "A2u", "relative_intensity": null, "raman_active": false, "kinetic_energy": "Al 81%, O 18%", "motion": "stretches Al–O"}, {"frequency_cm-1": 473, "symmetry": "T1u", "relative_intensity": 10, "raman_active": false, "kinetic_energy": "O 70%, Al 29%"}, {"frequency_cm-1": 474, "symmetry": "T2u", "relative_intensity": null, "raman_active": false, "kinetic_energy": "Al 66%, O 33%", "motion": "stretches Al–O"}, {"frequency_cm-1": 474, "symmetry": "T2g", "relative_intensity": null, "raman_active": true, "kinetic_energy": "O 93%"}, {"frequency_cm-1": 512, "symmetry": "T1u", "relative_intensity": 19, "raman_active": false, "kinetic_energy": "Al 57%, O 41%", "motion": "stretches Al–O"}, {"frequency_cm-1": 517, "symmetry": "A2g", "relative_intensity": null, "raman_active": false, "kinetic_energy": "O 68%, Al 32%"}, {"frequency_cm-1": 517, "symmetry": "T2u", "relative_intensity": null, "raman_active": false, "kinetic_energy": "O 92%"}, {"frequency_cm-1": 520, "symmetry": "Eg", "relative_intensity": null, "raman_active": true, "kinetic_energy": "O 87%"}, {"frequency_cm-1": 527, "symmetry": "Eu", "relative_intensity": null, "raman_active": false, "kinetic_energy": "O 84%, Al 16%"}, {"frequency_cm-1": 534, "symmetry": "T1g", "relative_intensity": null, "raman_active": false, "kinetic_energy": "O 96%"}, {"frequency_cm-1": 538, "symmetry": "Eg", "relative_intensity": null, "raman_active": true, "kinetic_energy": "O 85%"}, {"frequency_cm-1": 545, "symmetry": "T2g", "relative_intensity": null, "raman_active": true, "kinetic_energy": "O 96%"}, {"frequency_cm-1": 565, "symmetry": "A1g", "relative_intensity": null, "raman_active": true, "kinetic_energy": "O 100%"}, {"frequency_cm-1": 565, "symmetry": "T1u", "relative_intensity": 11, "raman_active": false, "kinetic_energy": "O 66%, Al 33%", "motion": "stretches Al–O"}, {"frequency_cm-1": 570, "symmetry": "T2u", "relative_intensity": null, "raman_active": false, "kinetic_energy": "O 72%, Al 27%"}, {"frequency_cm-1": 581, "symmetry": "T2u", "relative_intensity": null, "raman_active": false, "kinetic_energy": "O 74%, Al 26%", "motion": "stretches Al–O"}, {"frequency_cm-1": 601, "symmetry": "T2g", "relative_intensity": null, "raman_active": true, "kinetic_energy": "O 83%, Al 17%"}, {"frequency_cm-1": 615, "symmetry": "Eu", "relative_intensity": null, "raman_active": false, "kinetic_energy": "O 77%, Al 22%"}, {"frequency_cm-1": 651, "symmetry": "A1u", "relative_intensity": null, "raman_active": false, "kinetic_energy": "O 73%, Al 27%", "motion": "stretches Al–O"}, {"frequency_cm-1": 691, "symmetry": "T1g", "relative_intensity": null, "raman_active": false, "kinetic_energy": "O 66%, Al 34%", "motion": "stretches Al–O"}, {"frequency_cm-1": 703, "symmetry": "T1u", "relative_intensity": 100, "raman_active": false, "kinetic_energy": "O 65%, Al 35%", "motion": "stretches Al–O"}, {"frequency_cm-1": 704, "symmetry": "T2g", "relative_intensity": null, "raman_active": true, "kinetic_energy": "O 66%, Al 34%", "motion": "stretches Al–O"}, {"frequency_cm-1": 707, "symmetry": "T2u", "relative_intensity": null, "raman_active": false, "kinetic_energy": "O 73%, Al 27%", "motion": "stretches Al–O"}, {"frequency_cm-1": 718, "symmetry": "Eg", "relative_intensity": null, "raman_active": true, "kinetic_energy": "O 100%", "motion": "stretches Al–O"}, {"frequency_cm-1": 730, "symmetry": "T2g", "relative_intensity": null, "raman_active": true, "kinetic_energy": "O 60%, Al 40%", "motion": "stretches Al–O"}, {"frequency_cm-1": 731, "symmetry": "T1g", "relative_intensity": null, "raman_active": false, "kinetic_energy": "O 92%", "motion": "stretches Al–O"}, {"frequency_cm-1": 733, "symmetry": "T1u", "relative_intensity": 59, "raman_active": false, "kinetic_energy": "O 65%, Al 34%", "motion": "stretches Al–O"}, {"frequency_cm-1": 757, "symmetry": "Eu", "relative_intensity": null, "raman_active": false, "kinetic_energy": "O 83%, Al 16%", "motion": "stretches Al–O"}, {"frequency_cm-1": 759, "symmetry": "T2u", "relative_intensity": null, "raman_active": false, "kinetic_energy": "O 69%, Al 30%", "motion": "stretches Al–O"}, {"frequency_cm-1": 765, "symmetry": "A2u", "relative_intensity": null, "raman_active": false, "kinetic_energy": "O 99%", "motion": "stretches Al–O"}, {"frequency_cm-1": 765, "symmetry": "Eu", "relative_intensity": null, "raman_active": false, "kinetic_energy": "O 62%, Al 38%", "motion": "stretches Al–O"}, {"frequency_cm-1": 767, "symmetry": "Eg", "relative_intensity": null, "raman_active": true, "kinetic_energy": "O 55%, Al 45%", "motion": "stretches Al–O"}, {"frequency_cm-1": 789, "symmetry": "A1g", "relative_intensity": null, "raman_active": true, "kinetic_energy": "O 100%", "motion": "stretches Al–O"}, {"frequency_cm-1": 790, "symmetry": "T2u", "relative_intensity": null, "raman_active": false, "kinetic_energy": "O 82%, Al 17%", "motion": "stretches Al–O"}, {"frequency_cm-1": 796, "symmetry": "T1u", "relative_intensity": 31, "raman_active": false, "kinetic_energy": "O 66%, Al 34%", "motion": "stretches Al–O"}, {"frequency_cm-1": 799, "symmetry": "T1g", "relative_intensity": null, "raman_active": false, "kinetic_energy": "O 79%, Al 21%", "motion": "stretches Al–O"}, {"frequency_cm-1": 853, "symmetry": "A2g", "relative_intensity": null, "raman_active": false, "kinetic_energy": "O 69%, Al 31%", "motion": "stretches Al–O"}, {"frequency_cm-1": 864, "symmetry": "T2g", "relative_intensity": null, "raman_active": true, "kinetic_energy": "O 68%, Al 32%", "motion": "stretches Al–O"}, {"frequency_cm-1": 875, "symmetry": "A1u", "relative_intensity": null, "raman_active": false, "kinetic_energy": "O 59%, Al 41%", "motion": "stretches Al–O"}]}, "ground_state": {"method": "r²SCAN", "program": "our DFT code", "energy_above_hull_meV_per_atom": 0, "magnetic_order_without_4f_moments": "none"}, "notes_on_the_results": {"notes": ["The second strongest line, at 435 cm⁻¹, is 92% as strong as the strongest, so a small error could make them change places.", "The Born charges, as means over directions and each element's atoms, are 3.69 for Ho, 2.82 for Al and −2.10 for O. A flat surface's strongest phonon polariton, at which the permittivity is −1, lies at 832 cm⁻¹, and most of its motion is that of lines of higher frequency than the one at 703 cm⁻¹."]}, "run_times": {"this_property": ["Our DFT code, r²SCAN DFPT Γ-point phonons, permittivity and Born charges with their ground state (80 atoms, 3×3×3 k-mesh): 4.2 min on one H100 GPU."]}}